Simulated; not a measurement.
{"formula": "La2Ti2O7", "space_group": "P2_1", "property": "Seebeck coefficient against doping and temperature", "of": {"carriers": "electrons"}, "method": {"name": "Boltzmann equation at a constant relaxation time, on r²SCAN's bands with spin–orbit coupling", "program": "The DFT code and BoltzTraP2 26.3.1", "known_error": "In our only tests with gaps over 1 eV in r²SCAN, on three oxides and TiCoSb, whose gaps reach 2.2 eV, it fell short of all 14 measured coefficients, typically by a third. Our checks add no k-points between the lines that a note describes, so a value can occasionally be off by several times what they show, above all where many bands cross near an edge, as in a supercell."}, "notes": ["Each mass is that of one parabolic band with as many electrons and the same conductivity or Seebeck coefficient.", "While one sign of carrier conducts, the coefficient depends on how the relaxation time changes with energy, and not on its length. The second set of values has scattering in proportion to the density of states, which in doped crystals missed measurements by more, nearly always falling short, and sometimes had the wrong sign.", "Doping only moves the Fermi level in the static crystal's bands, which is crude at 10²¹ per cm³. Phonon drag and polarons are left out, and whether the crystal can be so doped or so heated isn't calculated.", "The remaining notes are on the crystal's structure and ground state.", "In a wide-gap oxide of Ti, V, Nb, Ta, Mo or W, the gap in r²SCAN is typically 0 to 15% below the measured edge of absorption, by our tests."], "caution": "Some of these results are doubtful; see the notes after them.", "structure": {"cell": {"a": 7.784, "b": 5.564, "c": 13.078, "beta": 98.57}, "sites": [["La", "2a", 0.1474, 0, 0.0819], ["La", "2a", 0.2267, 0.5906, 0.4026], ["La", "2a", 0.2792, 0.0963, 0.6148], ["La", "2a", 0.3505, 0.5429, 0.8894], ["Ti", "2a", 0.0318, 0.5845, 0.6193], ["Ti", "2a", 0.0775, 0.0533, 0.8225], ["Ti", "2a", 0.4168, 0.5491, 0.1741], ["Ti", "2a", 0.4726, 0.0858, 0.379], ["O", "2a", 0.0334, 0.3308, 0.5178], ["O", "2a", 0.0297, 0.8959, 0.686], ["O", "2a", 0.0864, 0.7929, 0.9076], ["O", "2a", 0.1033, 0.3861, 0.7266], ["O", "2a", 0.1216, 0.2734, 0.9303], ["O", "2a", 0.1741, 0.6319, 0.1952], ["O", "2a", 0.2233, 0.0508, 0.3924], ["O", "2a", 0.2733, 0.6612, 0.5932], ["O", "2a", 0.3274, 0.0217, 0.8084], ["O", "2a", 0.3834, 0.2782, 0.1028], ["O", "2a", 0.4033, 0.7633, 0.0611], ["O", "2a", 0.4381, 0.4001, 0.3154], ["O", "2a", 0.476, 0.3302, 0.5197], ["O", "2a", 0.4897, 0.8919, 0.2704]], "relaxed_in": "r²SCAN", "starting_structure": "a measured one from the Crystallography Open Database"}, "values": {"net_doping_per_cm3": [1e+18, 1e+19, 1e+20, 1e+21], "seebeck_coefficient_microvolt_per_K": {"300 K": [-580, -383, -194, -76], "600 K": [-681, -483, -289, -124], "900 K": [-730, -531, -334, -146]}, "seebeck_coefficient_with_scattering_by_density_of_states_microvolt_per_K": {"300 K": [-533, -336, -152, -5], "600 K": [-622, -424, -229, -69], "900 K": [-677, -479, -282, -105]}, "seebeck_coefficient_by_axis_microvolt_per_K": {"best conducting": {"300 K": [-593, -395, -205, -86], "600 K": [-696, -498, -304, -134], "900 K": [-741, -543, -345, -153]}, "second": {"300 K": [-565, -367, -173, 1], "600 K": [-626, -428, -230, -35], "900 K": [-666, -467, -269, -74]}, "third": {"300 K": [-493, -294, -93, -88], "600 K": [-583, -385, -192, -72], "900 K": [-666, -468, -276, -138]}}, "conductivity_over_relaxation_time_1e18_per_ohm_m_s": {"300 K": [0.013, 0.13, 1.2, 9.0], "600 K": [0.01, 0.1, 1.0, 8.1], "900 K": [0.0083, 0.083, 0.81, 6.9]}, "conductivity_over_relaxation_time_by_axis_1e18_per_ohm_m_s": {"best conducting": {"300 K": [0.028, 0.28, 2.7, 23], "600 K": [0.025, 0.25, 2.4, 21], "900 K": [0.021, 0.21, 2.1, 19]}, "second": {"300 K": [0.0093, 0.092, 0.85, 3.3], "600 K": [0.0055, 0.054, 0.51, 2.5], "900 K": [0.0033, 0.033, 0.31, 1.8]}, "third": {"300 K": [0.0023, 0.022, 0.15, 0.28], "600 K": [0.00082, 0.0081, 0.068, 0.25], "900 K": [0.00044, 0.0044, 0.04, 0.23]}}, "fermi_level_above_the_conduction_band_bottom_eV": {"300 K": [-0.11, -0.05, 0.02, 0.15], "600 K": [-0.29, -0.17, -0.04, 0.12], "900 K": [-0.49, -0.31, -0.13, 0.08]}, "conductivity_mass_in_electron_masses": {"300 K": [2.1, 2.1, 2.3, 3.1], "600 K": [2.7, 2.7, 2.8, 3.5], "900 K": [3.4, 3.4, 3.5, 4.1]}, "seebeck_mass_in_electron_masses": {"300 K": [2.0, 2.0, 2.0, 2.6], "600 K": [2.1, 2.1, 2.2, 2.3], "900 K": [2.1, 2.1, 2.1, 2.0]}, "highest_power_factor_over_relaxation_time_1e10_W_per_m_K2_s": {"300 K": 5.1, "600 K": 13, "900 K": 15}, "doping_at_that_power_factor_per_cm3": {"300 K": 1e+21, "600 K": 7e+20, "900 K": 7e+20}, "seebeck_coefficient_at_that_power_factor_microvolt_per_K": {"300 K": -76, "600 K": -147, "900 K": -180}, "with_a_coefficient_of_at_least_100_microvolt_per_K": {"highest_power_factor_over_relaxation_time_1e10_W_per_m_K2_s": {"300 K": 4.9}, "doping_at_that_power_factor_per_cm3": {"300 K": 2e+20}, "seebeck_coefficient_at_that_power_factor_microvolt_per_K": {"300 K": -154}}, "gap_of_these_bands_eV": 3.31}, "ground_state": {"method": "r²SCAN", "program": "dft", "energy_above_hull_meV_per_atom": 0, "magnetic_order": "none"}, "notes_on_the_results": {"notes": ["The bands have a gap of 3.31 eV, against a gap of 3.31 eV without spin–orbit coupling. r²SCAN puts empty f bands too low and filled ones too high, so these results would be unreliable if the narrow f bands of La lay near a band edge, which this calculation doesn't tell.", "The sums count the calculated bands' states within 1.2 eV of the band edges, with BoltzTraP2's limit on the Fermi function's argument (fd._FD_XMAX) set to 60. For the second set, our script finds the mean squared velocity at each energy in bins of 0.005 meV, on up to eight randomly shifted k-meshes.", "BoltzTraP2 interpolated the bands from 328 k-points that symmetry leaves distinct, and misses further points near the edges by about 2 meV. The crystal's lattice planes lie up to 12.9 Å apart, so each k-point near a band edge was put on a line of 16 across the zone, at right angles to those planes. As a check, the sums were repeated with lines of half as many, and with a Fourier series that is smoother from one line to the next, each time with other random shifts. That changes the given tables of Seebeck coefficients and conductivities by 2% or less, with a coefficient's size taken as at least 86 μV/K and at most 500.", "The values without an axis are for grains of all orientations side by side. In so low a symmetry the axes are the conductivity's principal ones, which are found anew at each doping and temperature. It can conduct under 5% as well along the third as it does at best, so the coefficient there is of little use.", "The highest power factor is sought among the dopings of 10¹⁷ to 10²¹ per cm³ that give the coefficient the carriers' own sign, and leave the Fermi level within 0.5 eV of the gap. At 300 K it is still rising at one of those limits. At 300 K its coefficient is under 100 μV/K in size, so the carriers' own conduction of heat would leave a poor thermoelectric."]}, "run_times": {"this_property": ["r²SCAN+SOC single point with band energies, 2 runs (44 atoms, 18 k-points): 1.8 min (bands at 28 k-points) and 3.1 min (bands at 55 k-points) on 16 vCPUs (AMD EPYC).", "r²SCAN+SOC single point with band energies, 3 runs (44 atoms, 18 k-points, bands at 93 k-points): 12 to 22 min each on 16 vCPUs (Intel Xeon), summing to 49 min.", "BoltzTraP2, band interpolation and Boltzmann transport, 3 runs (44 atoms, 90 bands): from 65 s (168 irreducible k-points) to 81 s (328 irreducible k-points) on 4 vCPUs, summing to 3.7 min.", "Together these used 15 vCPU-hours."]}}